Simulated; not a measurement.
{"material": "K(110) on W₂C(111) (ζ-Fe₂N structure)", "family": "metal films on conducting carbides and nitrides", "design": {"metal": "K(110)", "substrate": "W2C(111)"}, "interface": "K(110) on W₂C(111) (ζ-Fe₂N structure)", "metal_structure": "bcc", "model": "A clean film on a clean face, at 0 K. It is strained to a common cell with at least six of its atoms to a layer, and never to a smaller one or a multiple of that, even where the two lattices match, so it usually meets the face at many different sites. The work of adhesion is the work to part them, or twice the metal's surface energy if that is less. The contact angle follows from it by the Young–Dupré equation.", "method": "r²SCAN+rVV10 with PAW at 450 eV, in the DFT code. The learned potential PET-MAD searched for the face's reconstruction and the film's placing, and DFT relaxed the lowest that it found, with the ceramic's lower half held and the film's outer layers rigid. There is no dipole correction. Each material's crystal and surface energy, and an insulator's band edges, were calculated once beforehand, and aren't among this design's timed runs.", "check_against_measurements": {"summary": "The work of adhesion was compared with published wetting, mostly read at second hand (Samsonov 1980, Xiao 1996, Nicholas 1998, Frage 2002, and others). Nearly all is of liquid drops, whose works were divided by 0.78, the median ratio of the liquids' measured tensions to the calculated surface energies. Only six pairs on these crystals were scored, too few for a verdict. Changes between Ag, Cu, Co and Ni on TiN were 0.89 J/m² off, against 1.68 for predicting none. The one change of substrate was 2.7 J/m² off, against a single doubtful angle for Co on ZrN, so the least change is supported only for a change of metal. On TiN and TiC, Ag, Cu, Co and Sn came out 0.5 to 1.2 J/m² too high. Pairs that reacted in the laboratory or were disputed were left out, though some are allowed here, such as Co on TiC. The angle was not scored, and the height is unchecked. Those six are all on the rock salt structure. Two that were found later, Cu on Mo₂C and Ag on Ti₂SnC, were missed by 0.1 and 0.2 J/m². The second was calculated to wet fully, so its value is just twice silver's surface energy. The other structures are unchecked, as are films of Sb, Bi and compounds.", "properties": {"work of adhesion": {"bar": "missed, with an error in a change of 1.30 J/m² where at most 0.45 was allowed, on 4 independent changes where 8 were needed", "least_change_taken_as_resolved": "1.5 J/m²"}}}, "known_limit": "The work to part is the strained film's, while the metal's surface energy is the unstrained one. The contact angle, the cap on the work of adhesion and any interface energy therefore mix the two, and may be biased where the strain changes the film's area by over 5%, as it does in this cell. The size of that bias wasn't calculated.", "caution": "Some of these results are doubtful; see the notes after them.", "work_of_adhesion_J_per_m2": 0.26, "work_to_part_J_per_m2": 1.25, "work_to_part_before_sides_relax_J_per_m2": 1.41, "work_to_part_by_PET_MAD_J_per_m2": 0.81, "given_back_as_sides_relax_J_per_m2": {"film": 0.13, "ceramic": 0.03}, "contact_angle_degrees": 0, "metal_surface_energy_J_per_m2": 0.13, "ceramic_surface_energy_mean_of_both_faces_J_per_m2": 3.06, "first_layer_above_highest_ceramic_atom_angstrom": 1.92, "first_layer_to_nearest_ceramic_atom": {"K–W": {"least_angstrom": 3.43, "mean_angstrom": 3.54, "film_atoms": 7, "film_atoms_near_the_least": 7, "near_means_within_angstrom": 0.35}, "K–C": {"least_angstrom": 2.86, "mean_angstrom": 3.02, "film_atoms": 7, "film_atoms_near_the_least": 6, "near_means_within_angstrom": 0.35}}, "in_the_top_angstrom_of_a_cell_of_the_bare_face": "3 W and 3 C", "area_angstrom2": 147.2, "film_principal_strains": [0.0698, -0.011], "angle_as_laid_between_film_shortest_in_plane_bond_and_face_shortest_repeat_degrees": 12.4, "k_mesh": [2, 2, 1], "crystals": ["W₂C is indexed in Pbcn, with a = 4.710 Å, b = 6.064 Å, c = 5.195 Å, as DFT relaxed it. It started from the Materials Project's entry mp-2034, which PET-MAD relaxed first."], "structure_relaxed_by_PET_MAD": {"cell_angstrom": [[-10.176, 6.997, 0.0], [-10.861, -6.997, 0.0], [0.0, 0.0, 32.719]], "elements": ["W", "W", "W", "W", "W", "W", "C", "C", "C", "C", "C", "C", "W", "W", "W", "W", "W", "W", "C", "C", "C", "C", "C", "C", "W", "W", "W", "W", "W", "W", "W", "W", "W", "W", "W", "W", "W", "W", "W", "W", "W", "W", "C", "C", "C", "C", "C", "C", "W", "W", "W", "W", "W", "W", "C", "C", "C", "C", "C", "C", "W", "W", "W", "W", "W", "W", "W", "W", "W", "W", "W", "W", "W", "W", "W", "W", "W", "W", "C", "C", "C", "C", "C", "C", "W", "W", "W", "W", "W", "W", "C", "C", "C", "C", "C", "C", "W", "W", "W", "W", "W", "W", "W", "W", "W", "W", "W", "W", "K", "K", "K", "K", "K", "K", "K", "K", "K", "K", "K", "K", "K", "K", "K", "K", "K", "K", "K", "K", "K", "K", "K", "K", "K", "K", "K", "K"], "positions_angstrom": [[-3.513, -0.291, 5.623], [-17.538, -0.291, 5.623], [-10.526, -0.291, 5.623], [-11.383, 4.711, 5.773], [-15.232, -2.286, 5.773], [-8.219, -2.286, 5.773], [-11.822, 1.266, 5.622], [-4.809, 1.266, 5.622], [-18.834, 1.266, 5.622], [-13.462, 4.571, 5.5], [-17.311, -2.426, 5.5], [-10.298, -2.426, 5.5], [-5.278, -2.539, 6.158], [-8.442, 4.457, 6.158], [-12.291, -2.539, 6.158], [-13.206, 2.601, 6.373], [-6.193, 2.601, 6.373], [-10.042, -4.396, 6.373], [-9.911, 6.001, 6.308], [-13.76, -0.995, 6.308], [-6.747, -0.995, 6.308], [-8.292, 2.38, 6.342], [-12.141, -4.617, 6.342], [-15.304, 2.38, 6.342], [-10.363, 2.369, 6.717], [-14.212, -4.628, 6.717], [-7.2, -4.628, 6.717], [-8.231, 0.372, 6.924], [-1.218, 0.372, 6.924], [-15.243, 0.372, 6.924], [-12.348, 0.063, 7.44], [-5.336, 0.063, 7.44], [-19.361, 0.063, 7.44], [-3.042, -1.857, 7.73], [-17.068, -1.857, 7.73], [-10.055, -1.857, 7.73], [-10.394, 4.931, 8.267], [-14.243, -2.066, 8.267], [-7.23, -2.066, 8.267], [-15.178, 3.022, 8.517], [-8.165, 3.022, 8.517], [-12.014, -3.974, 8.517], [-10.246, 2.855, 8.732], [-14.095, -4.141, 8.732], [-7.082, -4.141, 8.732], [-1.654, -0.592, 8.719], [-15.679, -0.592, 8.719], [-8.666, -0.592, 8.719], [-12.328, 2.727, 8.983], [-5.315, 2.727, 8.983], [-9.164, -4.27, 8.983], [-10.08, 0.824, 9.302], [-3.067, 0.824, 9.302], [-17.092, 0.824, 9.302], [-13.748, 4.201, 9.532], [-6.735, 4.201, 9.532], [-10.584, -2.795, 9.532], [-12.166, 0.703, 9.532], [-5.153, 0.703, 9.532], [-19.178, 0.703, 9.532], [-14.254, 0.562, 9.76], [-7.241, 0.559, 9.762], [-11.09, -6.434, 9.758], [-5.04, -1.362, 10.03], [-19.067, -1.362, 10.026], [-12.053, -1.359, 10.024], [-12.275, 5.314, 10.517], [-16.121, -1.683, 10.515], [-9.106, -1.683, 10.516], [-10.076, 3.499, 10.743], [-13.919, -3.499, 10.743], [-6.918, -3.495, 10.745], [-14.271, 3.176, 11.257], [-7.259, 3.173, 11.255], [-11.108, -3.818, 11.246], [-11.976, 1.261, 11.607], [-4.968, 1.258, 11.608], [-18.992, 1.26, 11.602], [-14.085, 1.066, 11.779], [-7.073, 1.059, 11.781], [-10.924, -5.933, 11.774], [-14.036, 3.898, 13.516], [-7.02, 3.91, 13.508], [-10.874, -3.072, 13.522], [-9.198, 0.929, 12.012], [-2.189, 0.926, 12.006], [-16.212, 0.93, 12.008], [-10.056, 5.967, 12.207], [-13.907, -1.03, 12.205], [-6.897, -1.037, 12.209], [-10.578, 2.372, 12.659], [-3.568, 2.372, 12.649], [-7.423, -4.626, 12.654], [-1.969, -1.026, 12.684], [-15.992, -1.025, 12.68], [-8.982, -1.022, 12.694], [-4.072, -1.268, 12.536], [-18.094, -1.263, 12.523], [-11.082, -1.258, 12.534], [-12.03, 3.881, 12.864], [-15.877, -3.116, 12.856], [-8.868, -3.109, 12.888], [-9.096, 3.656, 13.272], [-12.951, -3.338, 13.278], [-5.935, -3.358, 13.277], [-14.005, 1.888, 13.608], [-6.994, 1.899, 13.604], [-10.869, -5.093, 13.597], [-10.987, 5.896, 15.593], [-10.79, 1.401, 15.394], [-7.148, -1.103, 15.734], [-15.115, -1.05, 15.569], [-11.081, -2.734, 16.331], [-18.022, 1.209, 15.278], [-3.824, 1.379, 15.336], [-0.448, 1.337, 19.683], [-7.842, 4.458, 19.052], [-5.02, 0.568, 19.815], [-12.453, 3.489, 19.695], [-9.58, -0.355, 19.891], [-16.98, 2.519, 19.541], [-14.154, -1.462, 19.954], [-11.019, 5.833, 23.47], [-8.21, 1.835, 23.47], [-5.4, -2.163, 23.47], [-12.766, 0.835, 23.47], [-9.957, -3.163, 23.47], [-17.324, -0.164, 23.47], [-3.652, 2.834, 23.47], [0.031, 1.335, 27.219], [-7.336, 4.334, 27.219], [-4.526, 0.336, 27.219], [-11.893, 3.334, 27.219], [-9.083, -0.664, 27.219], [-16.45, 2.335, 27.219], [-13.64, -1.663, 27.219]]}, "structure_relaxed_by_DFT": {"cell_angstrom": [[-10.176, 6.997, 0.0], [-10.861, -6.997, 0.0], [0.0, 0.0, 32.719]], "elements": ["W", "W", "W", "W", "W", "W", "C", "C", "C", "C", "C", "C", "W", "W", "W", "W", "W", "W", "C", "C", "C", "C", "C", "C", "W", "W", "W", "W", "W", "W", "W", "W", "W", "W", "W", "W", "W", "W", "W", "W", "W", "W", "C", "C", "C", "C", "C", "C", "W", "W", "W", "W", "W", "W", "C", "C", "C", "C", "C", "C", "W", "W", "W", "W", "W", "W", "W", "W", "W", "W", "W", "W", "W", "W", "W", "W", "W", "W", "C", "C", "C", "C", "C", "C", "W", "W", "W", "W", "W", "W", "C", "C", "C", "C", "C", "C", "W", "W", "W", "W", "W", "W", "W", "W", "W", "W", "W", "W", "K", "K", "K", "K", "K", "K", "K", "K", "K", "K", "K", "K", "K", "K", "K", "K", "K", "K", "K", "K", "K", "K", "K", "K", "K", "K", "K", "K"], "positions_angstrom": [[-3.513, -0.291, 5.623], [-17.538, -0.291, 5.623], [-10.526, -0.291, 5.623], [-11.383, 4.711, 5.773], [-15.232, -2.286, 5.773], [-8.219, -2.286, 5.773], [-11.822, 1.266, 5.622], [-4.809, 1.266, 5.622], [-18.834, 1.266, 5.622], [-13.462, 4.571, 5.5], [-17.311, -2.426, 5.5], [-10.298, -2.426, 5.5], [-5.278, -2.539, 6.158], [-8.442, 4.457, 6.158], [-12.291, -2.539, 6.158], [-13.206, 2.601, 6.373], [-6.193, 2.601, 6.373], [-10.042, -4.396, 6.373], [-9.911, 6.001, 6.308], [-13.76, -0.995, 6.308], [-6.747, -0.995, 6.308], [-8.292, 2.38, 6.342], [-12.141, -4.617, 6.342], [-15.304, 2.38, 6.342], [-10.363, 2.369, 6.717], [-14.212, -4.628, 6.717], [-7.2, -4.628, 6.717], [-8.231, 0.372, 6.924], [-1.218, 0.372, 6.924], [-15.243, 0.372, 6.924], [-12.348, 0.063, 7.44], [-5.336, 0.063, 7.44], [-19.361, 0.063, 7.44], [-3.042, -1.857, 7.73], [-17.068, -1.857, 7.73], [-10.055, -1.857, 7.73], [-10.394, 4.931, 8.267], [-14.243, -2.066, 8.267], [-7.23, -2.066, 8.267], [-15.178, 3.022, 8.517], [-8.165, 3.022, 8.517], [-12.014, -3.974, 8.517], [-10.246, 2.855, 8.732], [-14.095, -4.141, 8.732], [-7.082, -4.141, 8.732], [-1.654, -0.592, 8.719], [-15.679, -0.592, 8.719], [-8.666, -0.592, 8.719], [-12.328, 2.727, 8.983], [-5.315, 2.727, 8.983], [-9.164, -4.27, 8.983], [-10.08, 0.824, 9.302], [-3.067, 0.824, 9.302], [-17.092, 0.824, 9.302], [-13.748, 4.201, 9.532], [-6.735, 4.201, 9.532], [-10.584, -2.795, 9.532], [-12.166, 0.703, 9.532], [-5.153, 0.703, 9.532], [-19.178, 0.703, 9.532], [-14.254, 0.56, 9.752], [-7.24, 0.559, 9.745], [-11.088, -6.438, 9.747], [-5.031, -1.364, 10.057], [-19.055, -1.362, 10.061], [-12.043, -1.362, 10.057], [-12.265, 5.32, 10.496], [-16.114, -1.675, 10.498], [-9.099, -1.678, 10.495], [-10.063, 3.53, 10.722], [-13.914, -3.465, 10.726], [-6.904, -3.466, 10.726], [-14.269, 3.203, 11.269], [-7.257, 3.206, 11.268], [-11.096, -3.79, 11.272], [-12.011, 1.282, 11.572], [-5.0, 1.284, 11.571], [-19.019, 1.286, 11.574], [-14.093, 1.106, 11.793], [-7.085, 1.104, 11.775], [-10.928, -5.896, 11.774], [-14.025, 3.994, 13.637], [-7.022, 3.979, 13.645], [-10.877, -3.05, 13.568], [-9.205, 0.97, 11.967], [-2.191, 0.972, 11.978], [-16.213, 0.973, 11.982], [-10.078, 6.007, 12.194], [-13.927, -0.989, 12.192], [-6.918, -0.982, 12.203], [-10.59, 2.409, 12.648], [-3.583, 2.411, 12.649], [-7.423, -4.584, 12.662], [-2.008, -0.988, 12.601], [-16.035, -0.987, 12.613], [-9.022, -0.985, 12.618], [-4.131, -1.238, 12.57], [-18.16, -1.245, 12.579], [-11.146, -1.242, 12.56], [-12.056, 3.89, 12.85], [-15.916, -3.106, 12.868], [-8.876, -3.092, 12.873], [-9.106, 3.694, 13.28], [-12.969, -3.301, 13.271], [-5.926, -3.304, 13.274], [-14.024, 2.0, 13.613], [-7.024, 1.978, 13.605], [-10.872, -5.043, 13.603], [-11.378, 5.939, 15.518], [-10.89, 1.18, 15.224], [-7.39, -1.102, 15.722], [-14.983, -0.916, 15.511], [-11.24, -2.935, 16.442], [-18.005, 1.269, 15.266], [-3.922, 1.349, 15.284], [-0.142, 0.999, 19.52], [-7.564, 3.82, 16.67], [-4.909, 0.489, 19.622], [-12.514, 3.198, 19.024], [-9.58, -0.472, 19.817], [-16.87, 2.658, 19.407], [-14.358, -1.646, 19.76], [-11.057, 5.806, 23.232], [-8.247, 1.808, 23.232], [-5.438, -2.19, 23.232], [-12.804, 0.808, 23.232], [-9.994, -3.19, 23.232], [-17.361, -0.191, 23.232], [-3.69, 2.807, 23.232], [-0.007, 1.308, 26.981], [-7.374, 4.307, 26.981], [-4.564, 0.309, 26.981], [-11.931, 3.307, 26.981], [-9.121, -0.691, 26.981], [-16.488, 2.308, 26.981], [-13.678, -1.69, 26.981]]}, "work_of_adhesion_is_capped": "The calculated work to part is larger than the metal's own work of cohesion, so the work of adhesion is the latter. The work to part is the interface's, and a margin of under about 0.1 J/m² doesn't settle which would break first.", "notes_on_the_results": {"warnings": ["The first layer's atoms have moved sideways against one another by 1.4 Å in rms, so that layer has turned or rearranged under the rest of the film, and the results are for that structure. In PET-MAD this placing takes 0.81 J/m² to part, against a median of 0.79 for all 16."]}, "run_times": ["search of a film's placings with PET-MAD (136 atoms): 134 s on 16 vCPUs (AMD EPYC).", "r²SCAN+rVV10 relaxation of a slab, 5 runs (28 to 136 atoms): 23 to 1,404 s each on 16 vCPUs (AMD EPYC, Intel Xeon)."]}